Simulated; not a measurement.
{"series": "Al0.67Sc0.33N with 2 Ca on cation sites and 2 X on cation sites, in a cell of 48 formula units, stress-free", "what_changes": "the element X", "about": "These values are gathered from the members' own records, and the series may have further members that aren't given here. A pair of members is compared in the methods that have both. The methods disagree on it if two put it in opposite orders, each by more than any stated margin, and it's otherwise too close to tell if one is within that margin. Signs are counted likewise. A percentage is null where the mean size is within the margin. Agreement between methods doesn't show that they're right.", "quantities": [{"quantity": "the rock salt phase's energy over the wurtzite phase's, in meV per formula unit"}, {"quantity": "the wurtzite phase's gap, in eV", "methods_and_checks": ["DFT, from structures that the learned potential PET-MAD proposed. Each semilocal functional has its own relaxations, and any other method is a single point on those of r²SCAN+rVV10. The gap counts a defect's level. The nearest checks against measurements follow. The HSE06 gap, against AlScN, AlBN, AlYN and ZnMgO films: 12% off on 13 values (mark 10%); the changes are 39% off; 7 of 8 go the right way. This missed our marks."], "agreement": {"margin": 0.03, "all methods": {"on_each_pair's_order": {"agree": 2, "disagree": 0, "too_close_to_tell": 1}}, "r²SCAN against r²SCAN+rVV10": {"on_each_pair's_order": {"agree": 3, "disagree": 0}, "mean_difference": 0.01, "mean_absolute_difference_as_percent_of_the_mean_size": 0.3}, "PBEsol against r²SCAN+rVV10": {"on_each_pair's_order": {"agree": 3, "disagree": 0}, "mean_difference": -0.373, "mean_absolute_difference_as_percent_of_the_mean_size": 12.0}, "HSE06 against r²SCAN+rVV10": {"on_each_pair's_order": {"agree": 2, "disagree": 0, "too_close_to_tell": 1}, "mean_difference": 0.883, "mean_absolute_difference_as_percent_of_the_mean_size": 28.3}}}, {"quantity": "the barrier to uniform reversal by the layered hexagonal structure, in meV per formula unit"}, {"quantity": "the barrier on the lowest free path found, in meV per formula unit"}, {"quantity": "the polarisation that reverses by the layered hexagonal structure, in μC/cm²", "methods_and_checks": ["DFT, from structures that the learned potential PET-MAD proposed. Each semilocal functional has its own relaxations, and any other method is a single point on those of r²SCAN+rVV10. The nearest checks against measurements follow, for r²SCAN+rVV10. The polarisation, against the remanent one of AlScN, AlBN, AlYN, AlGdN, GaScN and ZnMgO films: 7% off on 15 values (mark 10%); the changes are 37% off; 6 of 6 go the right way. This met our marks."], "agreement": {"margin": 0.3, "all methods": {"on_each_pair's_order": {"agree": 3, "disagree": 0}}, "r²SCAN against r²SCAN+rVV10": {"on_each_pair's_order": {"agree": 3, "disagree": 0}, "mean_difference": 1.03, "mean_absolute_difference_as_percent_of_the_mean_size": 1.0}, "PBEsol against r²SCAN+rVV10": {"on_each_pair's_order": {"agree": 3, "disagree": 0}, "mean_difference": -2.27, "mean_absolute_difference_as_percent_of_the_mean_size": 2.1}}}]}